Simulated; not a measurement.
{"formula": "FeRhCu2", "space_group": "I-4m2", "property": "optical response and colour of a metal", "method": {"name": "r²SCAN", "program": "dft", "known_error": "In our tests on 21 metals, its reflectance near 633 nm missed the measured one by 4 percentage points in the median, but by 19 to 28 in copper, TiN and AuAl₂, and in an earlier test by 38 in VN."}, "notes": ["The spectrum is that of independent particles, without local fields or spin–orbit coupling. The free electrons' damping isn't calculated, but taken as 0.1 eV. The transitions between bands are smeared by 0.1 eV, and their lifetimes, which would smooth peaks and dips, are left out.", "A reflectance is a flat surface's at normal incidence, and the colour is that of its mirror reflection in daylight. They and ε are means over polarisations. The film is free-standing and has that mean ε, and the sunlight is AM1.5G. The sphere is far smaller than the wavelength, and a value for a range is a mean over photon energy. The dip is the lowest clear local minimum from 390 to 750 nm, and its place is only rough.", "r²SCAN puts the filled d bands of Cu too high, so any transitions from them begin too low, in a true metal by some tenths of an eV. These are the figures of the magnetic order that is given, and can change much with that order. The plasma energy and colour can be far off if the moments are false.", "The lowest plasmon is taken as the first energy at which ε₁ rises through zero with an ε₂ under 2, or under 5 if that zero is sharp. The strongest peak of energy loss can lie far higher.", "The remaining notes are on the crystal's structure and ground state.", "r²SCAN puts the magnetic metals Cr, Fe and Co too low in energy beside many of their compounds, so one that has been made can seem unstable, most of all where that element is among its competing phases.", "r²SCAN can give a metal moments that are too large, or that the real one lacks, and can choose the wrong order."], "values": {"unscreened_plasma_energy_of_free_electrons_eV": 5.47, "least_unscreened_plasma_energy_over_polarisations_eV": 5.03, "polarisation_of_plasmon_and_onset": "along c", "lowest_plasmon_eV": 6.72, "interband_onset_eV": null, "reflectance_percent": {"450 nm": 64, "550 nm": 58, "633 nm": 60, "650 nm": 61}, "permittivity_at_633_nm": {"ε1": -3.4, "ε2": 26}, "dip_in_reflectance": {"wavelength_nm": 550, "reflectance_percent": 58}, "interband_ε2": {"0.5 eV": 26, "0.75 eV": 23, "1 eV": 30, "1.25 eV": 35, "1.5 eV": 35, "2 eV": 25, "3 eV": 15, "5 eV": 5.7}, "plasmonic_quality_−ε1/ε2_at_633_nm": 0.13, "colour_CIELAB": {"L*": 81, "a*": 2, "b*": -4, "C*": 4}, "sunlight_absorbed_by_an_opaque_piece_percent": 37, "daylight_through_a_10_nm_film_percent": 17, "width_of_hyperbolic_range_eV": 0.0, "absorption_of_a_small_sphere_in_water_um2_per_um3": {"400 to 700 nm": 12, "700 to 1350 nm": 4.1}, "mean_interband_ε2_from_800_to_2500_nm": 30}, "structure": {"cell": {"a": 3.737, "c": 7.09}, "sites": [["Fe", "2a", 0, 0, 0], ["Rh", "2c", 0, 0.5, 0.25], ["Cu", "2b", 0, 0, 0.5], ["Cu", "2d", 0, 0.5, 0.75]], "relaxed_in": "r²SCAN", "starting_structure": "a calculated one from the Alexandria database"}, "ground_state": {"method": "r²SCAN", "program": "dft", "energy_above_hull_meV_per_atom": 89, "magnetic_order": "ferromagnetic"}, "notes_on_the_results": {"notes": ["The free electrons' plasma energy is 5.47 eV (5.0 across c and 6.3 along c). The plasmon is given for light polarised along c, where the crystal conducts best. That polarisation's ε₁ first rises through zero at 1.59 eV, but with an ε₂ of 26 that is too damped to count as a plasmon. The lowest zero that is sharp, or has little loss, is the plasmon at 6.72 eV. By axis, the lowest plasmons are: none under 8 eV (a zero at 0.87 eV is too damped) across c and 6.72 eV (a zero at 1.59 eV is too damped) along c.", "Up to 8 eV, the mean ε₂ of the transitions between bands has a local peak of 35 at 1.3 eV. For light polarised along c, the ε₂ of the transitions between bands is already over 1 at 0.3 eV, the lowest energy that is looked at, so no onset is given. A clear window, in which it stays under 1 just above the plasmon, is looked for only where the plasmon lies under 5 eV.", "At 633 nm, by axis, ε is −5.3 + 26i across c and 0.41 + 25i along c. Depending on the polarisation, it reflects 62% across c and 57% along c, a contrast of 5 points.", "The absorption of a small sphere of it in water has no strong, clear peak between 0.5 and 5 eV, but rises to 92 μm² per μm³ by 5 eV. The sphere's plasmon needs ε₁ near −3.5 and a small ε₂.", "From 0.87 eV to 1.56 eV, ε₁ is negative for one polarisation and positive for another, and that is the widest of several such stretches. But to count as hyperbolic it has to be larger in size than ε₂ in both, and no such range is 0.05 eV wide. Within that stretch it comes nearest at 0.96 eV, where ε is 7.0 + 33i across c and −5.3 + 26i along c."]}, "run_times": {"this_property": ["r²SCAN single point with independent-particle optics (4 atoms, 4,500 k-points, 2,250-point k-mesh for the optics, 66 bands, k·p interpolation between the k-points, spin-polarised): 1.9 min on 4 vCPUs (AMD EPYC)."]}}